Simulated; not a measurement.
{"formula": "Y2Mo4O15", "space_group": "P2_1/c", "property": "vacancy", "of": {"defect": "Y vacancy", "charge": 0}, "method": {"name": "r²SCAN supercell, relaxed in a fixed cell", "program": "dft", "known_error": "In 25 pure metals the vacancy's energy was 0.3 eV from the measured one on average and up to 1.1 eV off, and five vacancies other than O's in compounds with a gap were 0.2 to 1.1 eV too low; no alloy or metallic compound was checked, and of magnetic compounds only two oxides, whose O vacancies were 0.3 and 0.9 eV too high."}, "notes": ["Those differ slightly, which adds to the error of any difference between the runs, and can by itself fail a check.", "Only the neutral defect was calculated, though in a crystal with a gap a charged one may cost less.", "The remaining notes are on the crystal's structure and ground state.", "In a wide-gap oxide of Ti, V, Nb, Ta, Mo or W, the gap in r²SCAN is typically 0 to 15% below the measured edge of absorption, by our tests."], "values": {"formation_energy_with_its_atom_put_in_its_element_eV": null, "element_as": null, "change_of_net_moment_muB": null}, "structure": {"cell": {"a": 6.818, "b": 9.605, "c": 10.587, "beta": 105.27}, "sites": [["Y", "4e", 0.2892, 0.0231, 0.7246], ["Mo", "4e", 0.1196, 0.0962, 0.1551], ["Mo", "4e", 0.4195, 0.7435, 0.9893], ["O", "2a", 0, 0, 0], ["O", "4e", 0.0523, 0.0292, 0.2914], ["O", "4e", 0.1108, 0.2227, 0.6461], ["O", "4e", 0.2557, 0.6352, 0.3843], ["O", "4e", 0.2814, 0.6529, 0.0821], ["O", "4e", 0.3767, 0.0567, 0.1812], ["O", "4e", 0.3802, 0.168, 0.9006], ["O", "4e", 0.4791, 0.1266, 0.6039]], "relaxed_in": "r²SCAN", "starting_structure": "a measured one from the Crystallography Open Database"}, "ground_state": {"method": "r²SCAN", "program": "dft", "energy_above_hull_meV_per_atom": 0, "magnetic_order": "none"}, "notes_on_the_results": {"notes": ["Its energy isn't settled. Of the 48 atoms over 5.0 Å away, it moves 1 by more than the 0.5 Å that is allowed. The largest such move is O's 0.71 Å, so the supercell may be too small for it, or the crystal unstable. In a supercell of 84 atoms that repeats every 11.0 Å, the calculation gave 15.49 eV for the vacancy, against hcp Y (space group P6_3/mmc, ferromagnetic in r²SCAN, unlike the real metal; the moments lower that metal by about 40 meV per Y atom). The cell's net moment changed by 1.00 μB. A lone vacancy's energy in this crystal may be very different, so nothing here counts as a value. A learned potential (PET-OMat) gave DFT its first guess. Four further starting structures for DFT had a new bond between two of the vacancy's anions. Those gave no clearly lower form."]}, "run_times": {"this_property": ["The learned potential PET-OMat, relaxations of a supercell with a vacancy (83 atoms, 1 defect position): 2.1 min on 16 vCPUs (Intel Xeon).", "r²SCAN relaxation in a fixed cell, 14 runs (5 k-points): from 52 s (83 atoms, 9 steps) to 3.9 min (83 atoms, spin-polarised, 18 steps) on 16 vCPUs (AMD EPYC), summing to 26 min.", "r²SCAN single point, 19 runs: from 30 s (42 atoms, 36 k-points) to 1.8 min (83 atoms, 18 k-points, spin-polarised) on 16 vCPUs, summing to 16 min.", "r²SCAN single point (42 atoms, 10 k-points): 29 s on 4 vCPUs (AMD EPYC).", "r²SCAN relaxation in a fixed cell (83 atoms, 5 k-points, spin-polarised, 18 steps): 22 min on 16 vCPUs (AMD EPYC).", "Together these used 18 vCPU-hours.", "Its runs, timed or not, include those on the perfect crystal, but not any shared ones behind its element's energy."]}}